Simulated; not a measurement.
{"formula": "K3Y3PuS8", "space_group": "R-3m", "property": "refractive index and optical absorption", "method": {"name": "r²SCAN+rVV10 by independent particles, moved to HSE06's gap, without excitons, local fields, phonons or spin–orbit coupling", "program": "dft", "known_error": "We have no test on magnets, and in our tests on 54 other crystals with direct gaps over 1.2 eV, it missed the refractive index measured below the gap by 3% on average."}, "notes": ["Spin–orbit coupling, which is left out, splits a partly filled f shell, and may change the gap and this spectrum markedly.", "The onsets share the error of HSE06's gap. We have no test on such magnets, and in our tests on four magnetic dioxides of actinides HSE06 missed the measured gap by 0.3 eV on average.", "Coordinates of k are in the reciprocal axes of the conventional cell.", "The remaining notes are on the crystal's structure and ground state.", "A partly filled 5f shell has several states in r²SCAN, and a calculation can end in one that is up to 0.1 eV per atom above the lowest, with another gap and another ranking of the magnetic orders.", "r²SCAN puts the filled 5f levels of plutonium too high and the empty ones too low, so the real gap may be much wider than r²SCAN's.", "r²SCAN+rVV10 can choose the wrong magnetic order, or give one to a crystal that really has none."], "caution": "Some of these results are doubtful; see the notes after them.", "structure": {"cell": {"a": 8.009, "c": 22.028}, "sites": [["K", "9d", 0.5, 0, 0.5], ["Y", "9e", 0.5, 0, 0], ["Pu", "3a", 0, 0, 0], ["S", "6c", 0, 0, 0.2656], ["S", "18h", 0.1641, 0.8359, 0.0662]], "relaxed_in": "r²SCAN+rVV10", "starting_structure": "a calculated one from the Alexandria database"}, "values": {"refractive_index_at_long_wavelengths": 2.15, "electronic_permittivity": 4.6, "refractive_index_at_589_nm": 2.31, "refractive_index_at_589_nm_by_polarisation": {"across c": 2.41, "along c": 2.1}, "birefringence_at_long_wavelengths": 0.192, "birefringence_at_589_nm": 0.323, "abbe_number": null, "onset_of_direct_absorption_at_1_per_μm_eV": 2.23, "onset_above_band_gap_eV": 0.2, "onset_of_direct_absorption_at_10_per_μm_eV": 4.1, "direct_absorption_at_589_nm_per_μm": 0, "efficiency_of_an_ideal_solar_cell_0.5_μm_thick_by_direct_absorption_percent": 15.6}, "ground_state": {"method": "r²SCAN+rVV10", "program": "dft", "energy_above_hull_meV_per_atom": 24, "magnetic_order": "ferromagnetic", "kind_of_order_is_decided_in_this_method": false}, "notes_on_the_results": {"notes": ["Every transition is moved up by 1.20 eV, which makes the least direct gap 2.18 eV, as in HSE06. The band gap in HSE06 is 2.03 eV, and without phonons nothing is absorbed between the two.", "The transition across r²SCAN+rVV10's least direct gap, at the zone-boundary point k = (0, 0.5, 1), is forbidden or nearly so: its Kane energy 2|p|²/m is under 0.01 eV. The first transition at that point whose mean Kane energy is 1 eV or more lies 2.21 eV higher.", "Some polarisation reaches 1 per μm at 2.22 eV, and at 2.85 eV all of them do, a spread of 0.62 eV. By axis, it is first reached at 2.22 eV across c and 2.75 eV along c.", "Up to 9 eV, the mean ε₂, smoothed by 0.1 eV, has peaks of 0.72 at 2.6 eV, 1.0 at 3.3 eV, 4.9 at 5.5 eV and 6.9 at 8.1 eV.", "The mean index rises by 0.1068 from 656 to 486 nm, for an Abbe number of 12.3, which doesn't count, since the crystal absorbs at or near those wavelengths.", "Sunlight (AM1.5G) offers 14.0 mA/cm² above the band gap of 2.03 eV, of which a film 500 nm thick on a mirror, with no reflection at its front, absorbs 9.9 by direct transitions. With only the radiative loss of a perfect absorber with that gap, a film's efficiency would be 15.6%. That is as uncertain as the absorption near the edge.", "The shift exceeds the gap that it corrects, so the strength of the absorption near the edge is uncertain. Where that absorption is strong, the index is uncertain too, even at long wavelengths. In a magnet one shift for all transitions is crude, and those within an ion's own shell, which colour many such crystals, are missing. Its magnetic order, with its orbitals, has less symmetry than the given structure, and so adds to any difference between polarisations. Domains, or warmth, would average that part out. With Pu, spin–orbit coupling could lower the edge by anything from almost nothing to about 1.2 eV, and no value from this spectrum is corrected for that. If p, d or f levels of Pu form a band edge, spin–orbit coupling mixes them, which can brighten a weak or forbidden transition, though not one that parity forbids, and can shrink the spread between polarisations. r²SCAN+rVV10 misplaces the f levels of Pu, so the transitions from or to them are unreliable.", "The order of its spins splits polarisations that the given structure makes alike, so the spread of the onsets is unsure, and the birefringence may owe something to that order.", "The remaining notes are on the crystal's structure and ground state.", "The ground state's moments on plutonium are the spins alone, without the orbital moments that spin–orbit coupling brings. The real moments on plutonium, and their order, may be quite different, or they may vanish.", "The magnetic order is undecided, since the lowest states are too close to rank with confidence.", "The gap depends on the order: in r²SCAN+rVV10 and on the same k-points, another state, with opposed spins and no net moment, has a gap that is 0.15 eV wider."]}, "run_times": {"this_property": ["HSE06 single point with band energies, 2 runs (15 atoms, 3×3×3 k-mesh, bands at 6 k-points, spin-polarised): 13 to 14 min each on 16 vCPUs (Intel Xeon).", "PBEsol+U single point, 3 runs (15 atoms, 9 k-points, spin-polarised): 17 to 80 s each on 4 vCPUs (Intel Xeon), summing to 2.3 min.", "PBEsol+U search for the lowest filling of the orbitals (15 atoms, 9 k-points, spin-polarised, light settings): 3.1 min on 4 vCPUs (Intel Xeon).", "r²SCAN+rVV10 single point with independent-particle optics, 2 runs (15 atoms, 105 k-points, spin-polarised): 3.1 min (1 k-point for the optics, 51 empty bands) and 5.5 min (100 empty bands, k·p interpolation between the k-points) on 16 vCPUs.", "Together these used 9.9 vCPU-hours."]}}